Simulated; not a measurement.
{"formula": "Na4PdU3N8", "space_group": "C2/m", "property": "orbital make-up of the electronic states", "method": {"name": "r²SCAN, with Löwdin's projections of the states", "program": "our DFT code", "known_error": "In our tests on 61 crystals, our DFT code and VASP agreed within 0.05 eV on a centre and 1 point on a share nine times in ten, but another choice of orbitals often changes a share by 10 to 60% of itself, and typically moves a centre by 0.1 eV, or by 0.3 for an early metal's d and 0.7 for a metal's p."}, "notes": ["Our DFT code projects the states on free atoms' orbitals, made orthogonal by Löwdin's method, and our own script averages over energy, so counts and shares are approximate.", "A shell's centre is the mean energy of the middle 80% of its filled states, over all its element's atoms, and its marks are the means around their 10% and 90% points. Its count includes its share of the bonds, so a formally empty shell has one too.", "What a shell has below the lowest energy that is counted, as in the 2s bands of N, O and F, is left out, so its count can be short.", "Energies are from the valence-band top, and states are counted down to −12 eV. A shell may have gaps between its marks, so its centre is a mean and needn't be a level. Weight in a distant band can pull a mark far out, and the centre too.", "In reality the 5f states of U are much changed by spin–orbit coupling and by correlation, which are left out, so their figures are only a rough guide.", "The shares of the highest filled and the lowest empty state are means over any states that are degenerate with them. Those within 0.3 eV can differ, since a flatter band nearby can outweigh that state.", "The rest of the states lies in shells that aren't named, such as most elements' outer s, or in no orbital, as between the atoms. Most metals' empty p shells aren't projected on, so their neighbours' counts and shares take in part of that weight.", "The d shell of U is wide enough to take in part of the neighbours' states, so its weight in the filled states can be too high.", "The remaining notes are on the crystal's structure and ground state.", "One of its competing phases is an azide, and r²SCAN makes azides too stable beside N₂. So an azide can seem stable though the real one would release energy by giving off N₂.", "In our tests against measurement, r²SCAN bound U₂N₃ too strongly, by 0.12 to 0.15 eV per atom, though it had UN's formation energy right.", "With spin–orbit coupling a gap in r²SCAN is usually too narrow, so it needn't be nearer the real one than the gap without."], "values": {"filled_shells": {"Pd 4d": {"electrons_per_atom": 8.8, "centre_eV": -2.31, "lower_mark_eV": -4.3, "upper_mark_eV": -0.6}, "U 6d": {"electrons_per_atom": 2.0, "centre_eV": -3.54, "lower_mark_eV": -5.2, "upper_mark_eV": -1.5}, "U 5f": {"electrons_per_atom": 2.6, "centre_eV": -2.0, "lower_mark_eV": -3.8, "upper_mark_eV": -0.7}, "N 2p": {"electrons_per_atom": 3.8, "centre_eV": -2.72, "lower_mark_eV": -4.4, "upper_mark_eV": -1.0}}, "shares_within_0.3_eV_of_the_valence_band_top_percent": {"N 2p": 41, "Pd 4d": 33, "U 5f": 18, "U 6d": 3, "the rest": 6}, "shares_within_0.3_eV_of_the_conduction_band_bottom_percent": {"U 5f": 91, "N 2p": 3, "Pd 4d": 2, "U 6d": 2, "the rest": 2}, "shares_of_the_highest_filled_state_percent": {"N 2p": 39, "Pd 4d": 31, "U 5f": 21, "U 6d": 3, "the rest": 6}, "shares_of_the_lowest_empty_state_percent": {"U 5f": 97, "N 2p": 2, "the rest": 2}}, "structure": {"cell": {"a": 12.425, "b": 6.549, "c": 6.656, "beta": 122.55}, "sites": [["Na", "2a", 0, 0, 0], ["Na", "2b", 0, 0.5, 0], ["Na", "4e", 0.25, 0.25, 0], ["Pd", "2c", 0, 0, 0.5], ["U", "2d", 0, 0.5, 0.5], ["U", "4f", 0.25, 0.25, 0.5], ["N", "4i", 0.2707, 0, 0.3056], ["N", "4i", 0.2772, 0, 0.7172], ["N", "8j", 0.0316, 0.256, 0.3282]], "relaxed_in": "r²SCAN", "starting_structure": "a calculated one from the Alexandria database"}, "ground_state": {"method": "r²SCAN", "program": "our DFT code", "energy_above_hull_meV_per_atom": 68, "magnetic_order": "none"}, "notes_on_the_results": {"notes": ["The remaining notes are on the crystal's structure and ground state.", "At its size, the gap in r²SCAN is typically 20 to 40% too narrow, by our tests, and can be under half the real one."]}, "run_times": {"this_property": ["Our DFT code, r²SCAN single point with density of states (16 atoms, 180 k-points, 1,210-point k-mesh for the density of states): 96 s on 16 vCPUs (Intel Xeon)."]}}